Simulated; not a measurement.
{"formula": "La2N2Te", "space_group": "C2/c", "property": "vacancy", "of": {"defect": "Te vacancy", "charge": 0}, "method": {"name": "r²SCAN supercell, relaxed in a fixed cell", "program": "dft", "known_error": "In 25 pure metals the vacancy's energy was 0.3 eV from the measured one on average and up to 1.1 eV off, and five vacancies other than O's in compounds with a gap were 0.2 to 1.1 eV too low; no alloy or metallic compound was checked, and of magnetic compounds only two oxides, whose O vacancies were 0.3 and 0.9 eV too high."}, "notes": ["It is in a supercell of 60 atoms that repeats every 11.3 Å.", "In the compound the chemical potential of Te is at most its element's, and wherever it is lower, the vacancy costs less by as much.", "Only the neutral defect was calculated, though in a crystal with a gap a charged one may cost less.", "The values leave out spin–orbit coupling."], "caution": "The crystal's structure or ground state is in some doubt; see the notes after the results.", "values": {"formation_energy_with_its_atom_put_in_its_element_eV": 3.2, "the_same_with_no_atom_moved_eV": 4.23, "element_as": "trigonal Te (space group P3_121)", "change_of_net_moment_muB": 0.0}, "structure": {"cell": {"a": 14.881, "b": 4.364, "c": 6.896, "beta": 100.18}, "sites": [["La", "8f", 0.1545, 0.2212, 0.1512], ["N", "8f", 0.2258, 0.3705, 0.5306], ["Te", "4e", 0, 0.7253, 0.25]], "relaxed_in": "r²SCAN", "starting_structure": "a calculated one from the Alexandria database"}, "ground_state": {"method": "r²SCAN", "program": "dft", "energy_above_hull_meV_per_atom": 32, "magnetic_order": "none"}, "notes_on_the_results": {"notes": ["Relaxing moves the nearest atoms: 6 La by between 0.59 Å inwards and 0.17 Å outwards; 2 N by under 0.01 Å on average. The distances that shorten by 0.4 Å or more, to under 3.6 Å, are 1 La–N from 4.63 to 2.33 Å, 1 La–N from 2.97 to 2.34 Å, 1 La–La from 4.22 to 3.58 Å, 1 La–N from 3.68 to 3.16 Å and 1 N–N from 3.63 to 3.03 Å. One further N atom moves by 3.0 Å.", "The crystal's gap in r²SCAN is 0.87 eV, and the vacancy leaves no level deep in it, and no free electrons or holes. Its filled levels lie in the valence band or near it, so any electrons that it frees have gone there.", "A learned potential (PET-OMat) gave DFT its first guess. It also pushed the atoms around this vacancy to look for other minima, and the lowest that it reached in that way led DFT to the form that counts. Such a search can miss a still lower one. Also relaxed: the same site from its first guess, 0.98 eV higher (its largest move is Te's 0.08 Å and its highest filled level lies about 0.8 eV above the valence band).", "The remaining notes are on the crystal's structure and ground state.", "Without spin–orbit coupling, a narrow gap in r²SCAN of a compound of Sb, Te, Hg or Tl can be too wide as well as too narrow."]}, "run_times": {"this_property": ["The learned potential PET-OMat, relaxations of a supercell with a vacancy (59 atoms, 1 defect position): 47 s on 16 vCPUs (AMD EPYC).", "r²SCAN relaxation in a fixed cell, 3 runs (9 k-points): from 5.0 min (59 atoms, 5 steps) to 17 min (59 atoms, 15 steps) on 16 vCPUs, summing to 31 min.", "r²SCAN single point, 6 runs (59 atoms): from 42 s (9 k-points) to 6.0 min (9 k-points, spin-polarised) on 16 vCPUs, summing to 25 min.", "r²SCAN single point (10 atoms, 54 k-points): 27 s on 4 vCPUs (Intel Xeon).", "Together these used 15 vCPU-hours.", "Its runs, timed or not, include those on the perfect crystal, but not any shared ones behind its element's energy."]}}